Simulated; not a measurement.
{"formula": "Ba6Ni5O15", "space_group": "R32", "property": "band gap and magnetic moments under pressure", "method": {"name": "r²SCAN+U (U = 2.4 eV on Ni), from cells of slightly less and more volume with the shape and atoms relaxed, at 0 K", "program": "dft", "known_error": "In our tests of r²SCAN on nine mostly stiff crystals without moments, the gap's dE/d ln V was on average 1.0 eV from the measured one and its dE/dP 7 meV per GPa, though a soft crystal's error per GPa can be many times that, and those tests say nothing of a magnet's slopes."}, "notes": ["The remaining notes are on the crystal's structure and ground state.", "In our tests on oxides of divalent Mn or Ni, the gap in r²SCAN with a U was mostly too narrow, by up to 1.8 eV.", "r²SCAN+U can choose the wrong magnetic order, or give one to a crystal that really has none."], "caution": "Some of these results are doubtful; see the notes after them.", "values": {"gap_slope_with_pressure_meV_per_GPa": -0.1, "gap_slope_with_log_volume_eV": 0.01, "least_direct_gap_slope_with_log_volume_eV": 0.23, "log_moment_slope_with_log_volume": 0.25, "hydrostatic_bulk_modulus_GPa": 108}, "structure": {"cell": {"a": 9.937, "c": 12.726}, "sites": [["Ba", "9d", 0.6487, 0, 0], ["Ba", "9e", 0.3356, 0, 0.5], ["Ni", "3a", 0, 0, 0], ["Ni", "6c", 0, 0, 0.2099], ["Ni", "6c", 0, 0, 0.4049], ["O", "9e", 0.8564, 0, 0.5], ["O", "18f", 0.0076, 0.1499, 0.6865], ["O", "18f", 0.014, 0.8596, 0.1239]], "relaxed_in": "r²SCAN+U (U = 2.4 eV on Ni)", "starting_structure": "a calculated one from the Materials Project"}, "ground_state": {"method": "r²SCAN+U", "program": "dft", "energy_above_hull_meV_per_atom": 0, "band_gap_eV": 1.43, "magnetic_order": "ferromagnetic", "kind_of_order_is_decided_in_this_method": false}, "notes_on_the_results": {"notes": ["With 2% less and more volume (steps of 0.02 in ln V), and the shape and atoms relaxed, in the same magnetic order, the pressure changes by +2.26 and −2.07 GPa, which is a bulk modulus of 108 GPa. Each 1% of volume changes a by 0.38% and c by 0.24%.", "The r²SCAN+U gap changes by 0 meV when squeezed and by 0 meV when stretched, so dE/d ln V is 0.01 eV and dE/dP is −0.1 meV per GPa.", "The least direct gap changes by −5 meV when squeezed and by +5 meV when stretched, so its dE/d ln V is 0.23 eV and its dE/dP is −2.2 meV per GPa.", "The integral of the spin density's size, which is 0.09 μB per atom, changes by −0.46% when squeezed and by +0.54% when stretched, so d ln m/d ln V is 0.25. The net moment doesn't change.", "A slope of under 1 eV in the volume is within the method's error, so even its sign is unsure.", "The remaining notes are on the crystal's structure and ground state.", "The magnetic order is undecided, since the lowest states are too close to rank with confidence. The spins lie 7.1 Å or more apart and hardly couple, so they would be paramagnetic at all but the lowest temperatures."]}, "run_times": {"this_property": ["r²SCAN+U relaxation in a fixed cell, 5 runs (26 atoms, 108 k-points, spin-polarised): from 1.7 min (3 steps) to 5.6 min (7 steps) on 16 vCPUs, summing to 16 min.", "r²SCAN+U single point with band energies, 3 runs (26 atoms, 108 k-points, spin-polarised): from 71 s to 86 s (both of those: bands at 28 k-points) on 16 vCPUs (AMD EPYC), summing to 4.0 min.", "Together these used 5.4 vCPU-hours."]}}